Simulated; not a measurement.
{"material": "amorphous Tm₀.₉Mg₀.₁O₁.₄₅ on 4H-SiC", "family": "amorphous insulators on GaN and silicon carbide", "design": {"channel": "4H-SiC", "host": "Tm", "guest": "Mg", "share": 0.1, "nitrogen": 0}, "what": "one periodic stack of partly crystallised Tm₀.₉Mg₀.₁O₁.₄₅ and 4H-SiC(0001), with two interfaces", "formula": "Mg4Tm34C120H24O67Si120", "method": "Quenched from the melt with the learned potential PET-MAD, and partly relaxed in r²SCAN (our DFT code) with the channel's inner planes held. The barriers use this stack's line-up, HSE06 edges for the channel, and dielectric-dependent PBE0 edges for the vibrating glass. The channel is two mirrored halves, whose backs are capped with hydrogen and face each other across a gap.", "check_against_measurements": {"summary": "Barriers for holes were compared with 18 photoemission values from three groups, mostly of simple oxides on GaN. A change of insulator within one group's values was 0.63 eV off, against 1.03 eV for predicting no change, but among the metal oxides alone it was hardly better than predicting no change. Barriers for electrons failed the same check (1.6 eV off, no better than no change), and oxynitrides, the interface's own dipole and the other properties are unchecked.", "properties": {"barrier for holes": {"bar": "missed, with an error in a change of 0.63 eV, where 0.5 was allowed and predicting no change gives 1.03", "least_change_taken_as_resolved": "0.65 eV"}}, "failed": {"barrier for electrons": "an error in a change of 1.63 eV, against a bar of 0.50 and 1.60 for predicting no change"}}, "known_limit": "Against 12 measured cases on GaN and SiC, ten of this method's conduction edges were within about 0.8 eV, as often high as low. MgO's was about 3 eV too low, and that of an oxide of Al and Ti 1.5 eV too high. So a change in the barrier for electrons between insulators was no better than predicting none. Where our DFT code holds a lanthanide's 4f shell in the core, it uses pslibrary's PAW files with an added f projector. That projector was set by agreement with VASP, so a repeat in VASP isn't wholly independent.", "caveats": ["The learned potential treated Tm as Lu. DFT has Tm with its 4f shell in the core, so the edges leave out any 4f levels.", "By our own rule, a cell is partly crystallised if its cations' strongest Bragg peak is over half a perfect crystal's. Glassy ones have 0.15 to 0.4 of it, and some lie between.", "The hybrid's gaps of these glasses can miss those of real films by about 2 eV either way. Silica's is 9.9 eV against a measured 8.9 (Afanas'ev and Stesmans, 2000), and MgO's barriers on GaN are 2.3 eV for holes and 0.1 for electrons, against a measured 1.2 and 2.8 (Supardan and colleagues, 2019)."], "quench_ps": 13.8, "partly_crystallised": true, "strongest_bragg_peak_of_the_cations": 0.609, "barriers_ev": {"electrons": 0.069, "holes": 2.552}, "r2scan_gap_at_one_k_point_ev": 2.473, "largest_force_left_ev_angstrom": 0.123, "structure_from_learned_potential": {"lattice_angstrom": [[9.228, 5.328, 0.0], [-9.228, 5.328, 0.0], [0.0, 0.0, 44.346]], "sites_fractional": [["Si", 0.9988, 0.5021, 0.6189], ["Si", 0.1676, 0.833, 0.6186], ["Si", 0.002, 0.0027, 0.6189], ["Si", 0.1712, 0.3436, 0.6173], ["Si", 0.3442, 0.6731, 0.6171], ["Si", 0.3309, 0.1613, 0.6183], ["Si", 0.497, 0.4965, 0.6169], ["Si", 0.6709, 0.8415, 0.6193], ["Si", 0.5032, 0.0026, 0.6169], ["Si", 0.6617, 0.3307, 0.6185], ["Si", 0.8292, 0.6658, 0.6193], ["Si", 0.8432, 0.1743, 0.6171], ["C", 0.1695, 0.6676, 0.605], ["C", 0.333, 0.9978, 0.6036], ["C", 0.1676, 0.1701, 0.6048], ["C", 0.3371, 0.5042, 0.6025], ["C", 0.5064, 0.8392, 0.6031], ["C", 0.4969, 0.3298, 0.6035], ["C", 0.6656, 0.6692, 0.6051], ["C", 0.8372, 0.0033, 0.604], ["C", 0.6709, 0.1696, 0.604], ["C", 0.8307, 0.5003, 0.6049], ["C", 0.9994, 0.8329, 0.6052], ["C", 0.004, 0.3406, 0.6029], ["Si", 0.167, 0.6667, 0.5616], ["Si", 0.333, 0.9993, 0.5611], ["Si", 0.1667, 0.1672, 0.5616], ["Si", 0.3338, 0.5006, 0.5606], ["Si", 0.5014, 0.8343, 0.5609], ["Si", 0.4992, 0.3324, 0.5611], ["Si", 0.6666, 0.6674, 0.5617], ["Si", 0.8338, 0.0002, 0.5613], ["Si", 0.6675, 0.1673, 0.5613], ["Si", 0.8327, 0.5, 0.5617], ["Si", 0.9997, 0.8331, 0.5618], ["Si", 0.0006, 0.3349, 0.5609], ["C", 0.1667, 0.5, 0.5471], ["C", 0.3333, 0.8333, 0.5471], ["C", 0.1667, 1.0, 0.5471], ["C", 0.3333, 0.3333, 0.5471], ["C", 0.5, 0.6667, 0.5471], ["C", 0.5, 0.1667, 0.5471], ["C", 0.6667, 0.5, 0.5471], ["C", 0.8333, 0.8333, 0.5471], ["C", 0.6667, 1.0, 0.5471], ["C", 0.8333, 0.3333, 0.5471], ["C", 0.0, 0.6667, 0.5471], ["C", 0.0, 0.1667, 0.5471], ["Si", 0.1667, 0.5, 0.5044], ["Si", 0.3333, 0.8333, 0.5044], ["Si", 0.1667, 1.0, 0.5044], ["Si", 0.3333, 0.3333, 0.5044], ["Si", 0.5, 0.6667, 0.5044], ["Si", 0.5, 0.1667, 0.5044], ["Si", 0.6667, 0.5, 0.5044], ["Si", 0.8333, 0.8333, 0.5044], ["Si", 0.6667, 1.0, 0.5044], ["Si", 0.8333, 0.3333, 0.5044], ["Si", 0.0, 0.6667, 0.5044], ["Si", 0.0, 0.1667, 0.5044], ["C", 0.1667, 0.6667, 0.4902], ["C", 0.3333, 0.0, 0.4902], ["C", 0.1667, 0.1667, 0.4902], ["C", 0.3333, 0.5, 0.4902], ["C", 0.5, 0.8333, 0.4902], ["C", 0.5, 0.3333, 0.4902], ["C", 0.6667, 0.6667, 0.4902], ["C", 0.8333, 0.0, 0.4902], ["C", 0.6667, 0.1667, 0.4902], ["C", 0.8333, 0.5, 0.4902], ["C", 0.0, 0.8333, 0.4902], ["C", 0.0, 0.3333, 0.4902], ["Si", 0.1667, 0.6667, 0.4476], ["Si", 0.3333, 0.0, 0.4476], ["Si", 0.1667, 0.1667, 0.4476], ["Si", 0.3333, 0.5, 0.4476], ["Si", 0.5, 0.8333, 0.4476], ["Si", 0.5, 0.3333, 0.4476], ["Si", 0.6667, 0.6667, 0.4476], ["Si", 0.8333, 0.0, 0.4476], ["Si", 0.6667, 0.1667, 0.4476], ["Si", 0.8333, 0.5, 0.4476], ["Si", 0.0, 0.8333, 0.4476], ["Si", 0.0, 0.3333, 0.4476], ["C", 1.0, 0.5, 0.4336], ["C", 0.1667, 0.8333, 0.4336], ["C", 0.0, 0.0, 0.4336], ["C", 0.1667, 0.3333, 0.4336], ["C", 0.3333, 0.6667, 0.4336], ["C", 0.3333, 0.1667, 0.4336], ["C", 0.5, 0.5, 0.4336], ["C", 0.6667, 0.8333, 0.4336], ["C", 0.5, 1.0, 0.4336], ["C", 0.6667, 0.3333, 0.4336], ["C", 0.8333, 0.6667, 0.4336], ["C", 0.8333, 0.1667, 0.4336], ["Si", 1.0, 0.5, 0.3909], ["Si", 0.1667, 0.8333, 0.3909], ["Si", 0.0, 0.0, 0.3909], ["Si", 0.1667, 0.3333, 0.3909], ["Si", 0.3333, 0.6667, 0.3909], ["Si", 0.3333, 0.1667, 0.3909], ["Si", 0.5, 0.5, 0.3909], ["Si", 0.6667, 0.8333, 0.3909], ["Si", 0.5, 1.0, 0.3909], ["Si", 0.6667, 0.3333, 0.3909], ["Si", 0.8333, 0.6667, 0.3909], ["Si", 0.8333, 0.1667, 0.3909], ["C", 0.1667, 0.6667, 0.3766], ["C", 0.3333, 0.0, 0.3766], ["C", 0.1667, 0.1667, 0.3766], ["C", 0.3333, 0.5, 0.3766], ["C", 0.5, 0.8333, 0.3766], ["C", 0.5, 0.3333, 0.3766], ["C", 0.6667, 0.6667, 0.3766], ["C", 0.8333, 0.0, 0.3766], ["C", 0.6667, 0.1667, 0.3766], ["C", 0.8333, 0.5, 0.3766], ["C", 0.0, 0.8333, 0.3766], ["C", 0.0, 0.3333, 0.3766], ["H", 0.1667, 0.6667, 0.3525], ["H", 0.3333, 0.0, 0.3525], ["H", 0.1667, 0.1667, 0.3525], ["H", 0.3333, 0.5, 0.3525], ["H", 0.5, 0.8333, 0.3525], ["H", 0.5, 0.3333, 0.3525], ["H", 0.6667, 0.6667, 0.3525], ["H", 0.8333, 0.0, 0.3525], ["H", 0.6667, 0.1667, 0.3525], ["H", 0.8333, 0.5, 0.3525], ["H", 0.0, 0.8333, 0.3525], ["H", 0.0, 0.3333, 0.3525], ["Si", 0.0, 0.5079, 0.9986], ["Si", 0.1709, 0.8408, 0.0016], ["Si", 0.9924, 0.9932, 0.0008], ["Si", 0.1641, 0.337, 0.9997], ["Si", 0.3338, 0.6716, 0.9981], ["Si", 0.336, 0.1698, 0.0011], ["Si", 0.499, 0.5044, 0.9985], ["Si", 0.6644, 0.8402, 0.9998], ["Si", 0.5035, 0.0052, 0.0004], ["Si", 0.664, 0.3362, 0.001], ["Si", 0.8296, 0.6671, 0.0001], ["Si", 0.8335, 0.1765, 0.9988], ["C", 0.1683, 0.6709, 0.0135], ["C", 0.337, 0.0054, 0.0152], ["C", 0.1636, 0.1666, 0.013], ["C", 0.3326, 0.5036, 0.0128], ["C", 0.4977, 0.8354, 0.0143], ["C", 0.4988, 0.339, 0.0144], ["C", 0.6644, 0.6709, 0.0135], ["C", 0.8321, 0.0061, 0.0135], ["C", 0.6675, 0.1714, 0.0147], ["C", 0.8321, 0.5026, 0.0142], ["C", 0.9986, 0.8318, 0.0149], ["C", 0.0003, 0.3398, 0.0135], ["Si", 0.1671, 0.667, 0.0565], ["Si", 0.3343, 0.001, 0.0573], ["Si", 0.1659, 0.1666, 0.0564], ["Si", 0.3334, 0.501, 0.0562], ["Si", 0.4992, 0.8332, 0.0567], ["Si", 0.4999, 0.3347, 0.0569], ["Si", 0.6659, 0.6671, 0.0564], ["Si", 0.8329, 0.0013, 0.0565], ["Si", 0.6671, 0.1674, 0.0569], ["Si", 0.8335, 0.5005, 0.0567], ["Si", 0.9995, 0.8326, 0.0571], ["Si", 0.9999, 0.3345, 0.0564], ["C", 0.1667, 0.5, 0.0708], ["C", 0.3333, 0.8333, 0.0708], ["C", 0.1667, 1.0, 0.0708], ["C", 0.3333, 0.3333, 0.0708], ["C", 0.5, 0.6667, 0.0708], ["C", 0.5, 0.1667, 0.0708], ["C", 0.6667, 0.5, 0.0708], ["C", 0.8333, 0.8333, 0.0708], ["C", 0.6667, 1.0, 0.0708], ["C", 0.8333, 0.3333, 0.0708], ["C", 0.0, 0.6667, 0.0708], ["C", 0.0, 0.1667, 0.0708], ["Si", 0.1667, 0.5, 0.1136], ["Si", 0.3333, 0.8333, 0.1136], ["Si", 0.1667, 1.0, 0.1136], ["Si", 0.3333, 0.3333, 0.1136], ["Si", 0.5, 0.6667, 0.1136], ["Si", 0.5, 0.1667, 0.1136], ["Si", 0.6667, 0.5, 0.1136], ["Si", 0.8333, 0.8333, 0.1136], ["Si", 0.6667, 1.0, 0.1136], ["Si", 0.8333, 0.3333, 0.1136], ["Si", 0.0, 0.6667, 0.1136], ["Si", 0.0, 0.1667, 0.1136], ["C", 0.1667, 0.6667, 0.1278], ["C", 0.3333, 0.0, 0.1278], ["C", 0.1667, 0.1667, 0.1278], ["C", 0.3333, 0.5, 0.1278], ["C", 0.5, 0.8333, 0.1278], ["C", 0.5, 0.3333, 0.1278], ["C", 0.6667, 0.6667, 0.1278], ["C", 0.8333, 0.0, 0.1278], ["C", 0.6667, 0.1667, 0.1278], ["C", 0.8333, 0.5, 0.1278], ["C", 0.0, 0.8333, 0.1278], ["C", 0.0, 0.3333, 0.1278], ["Si", 0.1667, 0.6667, 0.1703], ["Si", 0.3333, 0.0, 0.1703], ["Si", 0.1667, 0.1667, 0.1703], ["Si", 0.3333, 0.5, 0.1703], ["Si", 0.5, 0.8333, 0.1703], ["Si", 0.5, 0.3333, 0.1703], ["Si", 0.6667, 0.6667, 0.1703], ["Si", 0.8333, 0.0, 0.1703], ["Si", 0.6667, 0.1667, 0.1703], ["Si", 0.8333, 0.5, 0.1703], ["Si", 0.0, 0.8333, 0.1703], ["Si", 0.0, 0.3333, 0.1703], ["C", 1.0, 0.5, 0.1844], ["C", 0.1667, 0.8333, 0.1844], ["C", 0.0, 0.0, 0.1844], ["C", 0.1667, 0.3333, 0.1844], ["C", 0.3333, 0.6667, 0.1844], ["C", 0.3333, 0.1667, 0.1844], ["C", 0.5, 0.5, 0.1844], ["C", 0.6667, 0.8333, 0.1844], ["C", 0.5, 1.0, 0.1844], ["C", 0.6667, 0.3333, 0.1844], ["C", 0.8333, 0.6667, 0.1844], ["C", 0.8333, 0.1667, 0.1844], ["Si", 1.0, 0.5, 0.2271], ["Si", 0.1667, 0.8333, 0.2271], ["Si", 0.0, 0.0, 0.2271], ["Si", 0.1667, 0.3333, 0.2271], ["Si", 0.3333, 0.6667, 0.2271], ["Si", 0.3333, 0.1667, 0.2271], ["Si", 0.5, 0.5, 0.2271], ["Si", 0.6667, 0.8333, 0.2271], ["Si", 0.5, 1.0, 0.2271], ["Si", 0.6667, 0.3333, 0.2271], ["Si", 0.8333, 0.6667, 0.2271], ["Si", 0.8333, 0.1667, 0.2271], ["C", 0.1667, 0.6667, 0.2413], ["C", 0.3333, 0.0, 0.2413], ["C", 0.1667, 0.1667, 0.2413], ["C", 0.3333, 0.5, 0.2413], ["C", 0.5, 0.8333, 0.2413], ["C", 0.5, 0.3333, 0.2413], ["C", 0.6667, 0.6667, 0.2413], ["C", 0.8333, 0.0, 0.2413], ["C", 0.6667, 0.1667, 0.2413], ["C", 0.8333, 0.5, 0.2413], ["C", 0.0, 0.8333, 0.2413], ["C", 0.0, 0.3333, 0.2413], ["H", 0.1667, 0.6667, 0.2655], ["H", 0.3333, 0.0, 0.2655], ["H", 0.1667, 0.1667, 0.2655], ["H", 0.3333, 0.5, 0.2655], ["H", 0.5, 0.8333, 0.2655], ["H", 0.5, 0.3333, 0.2655], ["H", 0.6667, 0.6667, 0.2655], ["H", 0.8333, 0.0, 0.2655], ["H", 0.6667, 0.1667, 0.2655], ["H", 0.8333, 0.5, 0.2655], ["H", 0.0, 0.8333, 0.2655], ["H", 0.0, 0.3333, 0.2655], ["Tm", 0.9749, 0.2933, 0.8612], ["Tm", 0.6969, 0.0682, 0.6832], ["O", 0.1045, 0.9975, 0.9056], ["O", 0.1654, 0.8322, 0.6564], ["O", 0.5098, 0.0003, 0.9018], ["Tm", 0.4419, 0.3041, 0.6862], ["O", 0.8089, 0.2351, 0.8987], ["O", 0.1869, 0.8587, 0.965], ["O", 0.2385, 0.1103, 0.797], ["Tm", 0.995, 0.8244, 0.6842], ["O", 0.1476, 0.7355, 0.9104], ["O", 0.1137, 0.7958, 0.7845], ["O", 0.7917, 0.5918, 0.7853], ["Tm", 0.6307, 0.5317, 0.8708], ["Tm", 0.5664, 0.1269, 0.7491], ["O", 0.8194, 0.6626, 0.657], ["O", 0.8647, 0.0859, 0.7114], ["O", 0.405, 0.4079, 0.7686], ["O", 0.2843, 0.6877, 0.8398], ["O", 0.4702, 0.9514, 0.7875], ["O", 0.7678, 0.9099, 0.906], ["O", 0.2571, 0.2751, 0.7106], ["O", 0.6435, 0.3219, 0.6554], ["Tm", 0.0756, 0.6569, 0.7485], ["O", 0.9595, 0.4501, 0.7736], ["O", 0.1624, 0.3347, 0.9623], ["O", 0.9942, 0.5162, 0.962], ["O", 0.9932, 0.5061, 0.6562], ["Tm", 0.1108, 0.6716, 0.8661], ["Tm", 0.907, 0.8942, 0.8754], ["Tm", 0.2216, 0.13, 0.747], ["Tm", 0.0094, 0.7914, 0.9342], ["O", 0.5119, 0.0045, 0.9639], ["Tm", 0.297, 0.4934, 0.928], ["O", 0.2541, 0.5968, 0.7638], ["Tm", 0.9195, 0.2763, 0.7435], ["O", 0.5921, 0.2986, 0.7777], ["O", 0.6755, 0.8547, 0.6568], ["Mg", 0.4954, 0.3317, 0.9387], ["O", 0.0311, 0.1151, 0.8556], ["Mg", 0.3438, 0.5543, 0.8625], ["O", 0.6283, 0.3651, 0.9039], ["Mg", 0.0626, 0.149, 0.8061], ["O", 0.398, 0.4091, 0.8495], ["O", 0.4914, 0.6079, 0.8989], ["Tm", 0.4393, 0.311, 0.8105], ["O", 0.1761, 0.3678, 0.6537], ["Tm", 0.9167, 0.7812, 0.8095], ["O", 0.3877, 0.1201, 0.8485], ["Tm", 0.6794, 0.9962, 0.8076], ["Tm", 0.2483, 0.1827, 0.8718], ["O", 0.6387, 0.3829, 0.8401], ["O", 0.3913, 0.5937, 0.7106], ["O", 0.5261, 0.9556, 0.7157], ["O", 0.9352, 0.6438, 0.714], ["Tm", 0.7858, 0.3994, 0.8065], ["Tm", 0.6228, 0.5356, 0.7536], ["Tm", 0.6949, 0.0327, 0.9286], ["Tm", 0.672, 0.7064, 0.932], ["O", 0.5081, 0.0056, 0.654], ["O", 0.7607, 0.7274, 0.8445], ["Mg", 0.2643, 0.4309, 0.7397], ["Tm", 0.5747, 0.6575, 0.6835], ["O", 0.6527, 0.334, 0.9643], ["O", 0.325, 0.1392, 0.655], ["O", 0.8686, 0.1863, 0.6535], ["O", 0.6235, 0.4928, 0.707], ["O", 0.9832, 0.9684, 0.9642], ["O", 0.7388, 0.2644, 0.715], ["Tm", 0.8197, 0.3783, 0.9341], ["O", 0.7459, 0.1774, 0.8345], ["O", 0.3426, 0.173, 0.964], ["O", 0.3938, 0.1202, 0.7202], ["O", 0.3155, 0.3027, 0.9128], ["O", 0.8698, 0.9532, 0.7981], ["O", 0.3358, 0.6747, 0.9603], ["Tm", 0.6026, 0.1935, 0.8721], ["O", 0.4979, 0.5053, 0.9606], ["Tm", 0.8047, 0.4603, 0.6869], ["O", 0.8288, 0.1948, 0.9619], ["Tm", 0.0583, 0.1959, 0.6845], ["O", 0.0819, 0.837, 0.845], ["O", 0.7455, 0.0918, 0.7665], ["Tm", 0.1559, 0.1449, 0.9426], ["O", 0.3708, 0.6834, 0.6534], ["O", 0.8213, 0.6666, 0.9631], ["O", 0.0379, 0.9542, 0.7247], ["Tm", 0.8583, 0.9586, 0.7481], ["Tm", 0.4383, 0.7623, 0.7419], ["O", 0.6517, 0.754, 0.7415], ["Tm", 0.1952, 0.5661, 0.6823], ["O", 0.4861, 0.4818, 0.6538], ["Tm", 0.1466, 0.5313, 0.8055], ["O", 0.9676, 0.4874, 0.8399], ["O", 0.2423, 0.7517, 0.7138], ["O", 0.8292, 0.6874, 0.9022], ["O", 0.0843, 0.3953, 0.713], ["O", 0.006, 0.0031, 0.6563], ["Tm", 0.2821, 0.9406, 0.8145], ["O", 0.1125, 0.3399, 0.8211], ["Tm", 0.3456, 0.8592, 0.9338], ["Tm", 0.3504, 0.9496, 0.6878], ["O", 0.661, 0.8511, 0.963], ["O", 0.1635, 0.4639, 0.8879], ["O", 0.0597, 0.1896, 0.7609]]}, "structure_after_r2scan": {"lattice_angstrom": [[9.228, 5.328, 0.0], [-9.228, 5.328, 0.0], [0.0, 0.0, 44.346]], "sites_fractional": [["Si", 0.0008, 0.5006, 0.6185], ["Si", 0.168, 0.8317, 0.6182], ["Si", 0.9993, 0.9971, 0.6188], ["Si", 0.1701, 0.3397, 0.6168], ["Si", 0.3398, 0.6751, 0.6172], ["Si", 0.3281, 0.1602, 0.6175], ["Si", 0.4959, 0.4938, 0.6179], ["Si", 0.6674, 0.8339, 0.6191], ["Si", 0.5059, 0.003, 0.6171], ["Si", 0.6615, 0.3289, 0.618], ["Si", 0.8279, 0.6624, 0.6194], ["Si", 0.8421, 0.1724, 0.6174], ["C", 0.1674, 0.6666, 0.6039], ["C", 0.3344, 0.9973, 0.6038], ["C", 0.1643, 0.1666, 0.6042], ["C", 0.3365, 0.5045, 0.6035], ["C", 0.5055, 0.8374, 0.6031], ["C", 0.4961, 0.3288, 0.6035], ["C", 0.6643, 0.6649, 0.605], ["C", 0.8344, 0.9995, 0.6045], ["C", 0.6714, 0.1689, 0.6037], ["C", 0.8313, 0.4984, 0.6051], ["C", 0.9986, 0.8299, 0.6051], ["C", 0.0035, 0.3378, 0.6029], ["Si", 0.1665, 0.6664, 0.5613], ["Si", 0.3335, 0.9991, 0.5612], ["Si", 0.1658, 0.1665, 0.5614], ["Si", 0.334, 0.501, 0.5611], ["Si", 0.5014, 0.8341, 0.561], ["Si", 0.4991, 0.3324, 0.5612], ["Si", 0.6662, 0.6665, 0.5617], ["Si", 0.8333, 0.9996, 0.5616], ["Si", 0.6677, 0.1671, 0.5612], ["Si", 0.8329, 0.4997, 0.5618], ["Si", 0.9994, 0.8323, 0.5617], ["Si", 0.0005, 0.3344, 0.5609], ["C", 0.1667, 0.5, 0.5471], ["C", 0.3333, 0.8333, 0.5471], ["C", 0.1667, 1.0, 0.5471], ["C", 0.3333, 0.3333, 0.5471], ["C", 0.5, 0.6667, 0.5471], ["C", 0.5, 0.1667, 0.5471], ["C", 0.6667, 0.5, 0.5471], ["C", 0.8333, 0.8333, 0.5471], ["C", 0.6667, 1.0, 0.5471], ["C", 0.8333, 0.3333, 0.5471], ["C", 0.0, 0.6667, 0.5471], ["C", 0.0, 0.1667, 0.5471], ["Si", 0.1667, 0.5, 0.5044], ["Si", 0.3333, 0.8333, 0.5044], ["Si", 0.1667, 1.0, 0.5044], ["Si", 0.3333, 0.3333, 0.5044], ["Si", 0.5, 0.6667, 0.5044], ["Si", 0.5, 0.1667, 0.5044], ["Si", 0.6667, 0.5, 0.5044], ["Si", 0.8333, 0.8333, 0.5044], ["Si", 0.6667, 1.0, 0.5044], ["Si", 0.8333, 0.3333, 0.5044], ["Si", 0.0, 0.6667, 0.5044], ["Si", 0.0, 0.1667, 0.5044], ["C", 0.1667, 0.6667, 0.4902], ["C", 0.3333, 0.0, 0.4902], ["C", 0.1667, 0.1667, 0.4902], ["C", 0.3333, 0.5, 0.4902], ["C", 0.5, 0.8333, 0.4902], ["C", 0.5, 0.3333, 0.4902], ["C", 0.6667, 0.6667, 0.4902], ["C", 0.8333, 0.0, 0.4902], ["C", 0.6667, 0.1667, 0.4902], ["C", 0.8333, 0.5, 0.4902], ["C", 0.0, 0.8333, 0.4902], ["C", 0.0, 0.3333, 0.4902], ["Si", 0.1667, 0.6667, 0.4476], ["Si", 0.3333, 0.0, 0.4476], ["Si", 0.1667, 0.1667, 0.4476], ["Si", 0.3333, 0.5, 0.4476], ["Si", 0.5, 0.8333, 0.4476], ["Si", 0.5, 0.3333, 0.4476], ["Si", 0.6667, 0.6667, 0.4476], ["Si", 0.8333, 0.0, 0.4476], ["Si", 0.6667, 0.1667, 0.4476], ["Si", 0.8333, 0.5, 0.4476], ["Si", 0.0, 0.8333, 0.4476], ["Si", 0.0, 0.3333, 0.4476], ["C", 1.0, 0.5, 0.4336], ["C", 0.1667, 0.8333, 0.4336], ["C", 0.0, 0.0, 0.4336], ["C", 0.1667, 0.3333, 0.4336], ["C", 0.3333, 0.6667, 0.4336], ["C", 0.3333, 0.1667, 0.4336], ["C", 0.5, 0.5, 0.4336], ["C", 0.6667, 0.8333, 0.4336], ["C", 0.5, 1.0, 0.4336], ["C", 0.6667, 0.3333, 0.4336], ["C", 0.8333, 0.6667, 0.4336], ["C", 0.8333, 0.1667, 0.4336], ["Si", 1.0, 0.5, 0.3909], ["Si", 0.1667, 0.8333, 0.3909], ["Si", 0.0, 0.0, 0.3909], ["Si", 0.1667, 0.3333, 0.3909], ["Si", 0.3333, 0.6667, 0.3909], ["Si", 0.3333, 0.1667, 0.3909], ["Si", 0.5, 0.5, 0.3909], ["Si", 0.6667, 0.8333, 0.3909], ["Si", 0.5, 1.0, 0.3909], ["Si", 0.6667, 0.3333, 0.3909], ["Si", 0.8333, 0.6667, 0.3909], ["Si", 0.8333, 0.1667, 0.3909], ["C", 0.1667, 0.6667, 0.3766], ["C", 0.3333, 0.0, 0.3766], ["C", 0.1667, 0.1667, 0.3766], ["C", 0.3333, 0.5, 0.3766], ["C", 0.5, 0.8333, 0.3766], ["C", 0.5, 0.3333, 0.3766], ["C", 0.6667, 0.6667, 0.3766], ["C", 0.8333, 0.0, 0.3766], ["C", 0.6667, 0.1667, 0.3766], ["C", 0.8333, 0.5, 0.3766], ["C", 0.0, 0.8333, 0.3766], ["C", 0.0, 0.3333, 0.3766], ["H", 0.1667, 0.6667, 0.3525], ["H", 0.3333, 0.0, 0.3525], ["H", 0.1667, 0.1667, 0.3525], ["H", 0.3333, 0.5, 0.3525], ["H", 0.5, 0.8333, 0.3525], ["H", 0.5, 0.3333, 0.3525], ["H", 0.6667, 0.6667, 0.3525], ["H", 0.8333, 0.0, 0.3525], ["H", 0.6667, 0.1667, 0.3525], ["H", 0.8333, 0.5, 0.3525], ["H", 0.0, 0.8333, 0.3525], ["H", 0.0, 0.3333, 0.3525], ["Si", 0.9986, 0.5052, 0.9987], ["Si", 0.1718, 0.8379, 0.0019], ["Si", 0.9902, 0.9881, 0.0006], ["Si", 0.163, 0.3314, 0.9993], ["Si", 0.333, 0.6662, 0.9984], ["Si", 0.3363, 0.1654, 0.0014], ["Si", 0.4979, 0.4993, 0.9986], ["Si", 0.6633, 0.8352, 0.9998], ["Si", 0.504, 0.0019, 0.0004], ["Si", 0.6641, 0.333, 0.0012], ["Si", 0.8283, 0.6631, 0.0008], ["Si", 0.8327, 0.1725, 0.9991], ["C", 0.1678, 0.6675, 0.0135], ["C", 0.3375, 0.0021, 0.0154], ["C", 0.1629, 0.1622, 0.0128], ["C", 0.3313, 0.4986, 0.0127], ["C", 0.4972, 0.8316, 0.0142], ["C", 0.4988, 0.3354, 0.0145], ["C", 0.663, 0.667, 0.0136], ["C", 0.8309, 0.0023, 0.0134], ["C", 0.6672, 0.1683, 0.0147], ["C", 0.8314, 0.4992, 0.0146], ["C", 0.9985, 0.8285, 0.015], ["C", 0.0002, 0.337, 0.0131], ["Si", 0.167, 0.6664, 0.0564], ["Si", 0.3346, 0.0005, 0.0573], ["Si", 0.1656, 0.1657, 0.0563], ["Si", 0.3332, 0.5001, 0.0561], ["Si", 0.4991, 0.8326, 0.0566], ["Si", 0.4999, 0.3342, 0.0569], ["Si", 0.6654, 0.6664, 0.0565], ["Si", 0.8327, 0.0007, 0.0564], ["Si", 0.6669, 0.1668, 0.0569], ["Si", 0.8333, 0.4998, 0.0568], ["Si", 0.9996, 0.8321, 0.0571], ["Si", 0.9999, 0.3341, 0.0562], ["C", 0.1667, 0.5, 0.0708], ["C", 0.3333, 0.8333, 0.0708], ["C", 0.1667, 1.0, 0.0708], ["C", 0.3333, 0.3333, 0.0708], ["C", 0.5, 0.6667, 0.0708], ["C", 0.5, 0.1667, 0.0708], ["C", 0.6667, 0.5, 0.0708], ["C", 0.8333, 0.8333, 0.0708], ["C", 0.6667, 1.0, 0.0708], ["C", 0.8333, 0.3333, 0.0708], ["C", 0.0, 0.6667, 0.0708], ["C", 0.0, 0.1667, 0.0708], ["Si", 0.1667, 0.5, 0.1136], ["Si", 0.3333, 0.8333, 0.1136], ["Si", 0.1667, 1.0, 0.1136], ["Si", 0.3333, 0.3333, 0.1136], ["Si", 0.5, 0.6667, 0.1136], ["Si", 0.5, 0.1667, 0.1136], ["Si", 0.6667, 0.5, 0.1136], ["Si", 0.8333, 0.8333, 0.1136], ["Si", 0.6667, 1.0, 0.1136], ["Si", 0.8333, 0.3333, 0.1136], ["Si", 0.0, 0.6667, 0.1136], ["Si", 0.0, 0.1667, 0.1136], ["C", 0.1667, 0.6667, 0.1278], ["C", 0.3333, 0.0, 0.1278], ["C", 0.1667, 0.1667, 0.1278], ["C", 0.3333, 0.5, 0.1278], ["C", 0.5, 0.8333, 0.1278], ["C", 0.5, 0.3333, 0.1278], ["C", 0.6667, 0.6667, 0.1278], ["C", 0.8333, 0.0, 0.1278], ["C", 0.6667, 0.1667, 0.1278], ["C", 0.8333, 0.5, 0.1278], ["C", 0.0, 0.8333, 0.1278], ["C", 0.0, 0.3333, 0.1278], ["Si", 0.1667, 0.6667, 0.1703], ["Si", 0.3333, 0.0, 0.1703], ["Si", 0.1667, 0.1667, 0.1703], ["Si", 0.3333, 0.5, 0.1703], ["Si", 0.5, 0.8333, 0.1703], ["Si", 0.5, 0.3333, 0.1703], ["Si", 0.6667, 0.6667, 0.1703], ["Si", 0.8333, 0.0, 0.1703], ["Si", 0.6667, 0.1667, 0.1703], ["Si", 0.8333, 0.5, 0.1703], ["Si", 0.0, 0.8333, 0.1703], ["Si", 0.0, 0.3333, 0.1703], ["C", 1.0, 0.5, 0.1844], ["C", 0.1667, 0.8333, 0.1844], ["C", 0.0, 0.0, 0.1844], ["C", 0.1667, 0.3333, 0.1844], ["C", 0.3333, 0.6667, 0.1844], ["C", 0.3333, 0.1667, 0.1844], ["C", 0.5, 0.5, 0.1844], ["C", 0.6667, 0.8333, 0.1844], ["C", 0.5, 1.0, 0.1844], ["C", 0.6667, 0.3333, 0.1844], ["C", 0.8333, 0.6667, 0.1844], ["C", 0.8333, 0.1667, 0.1844], ["Si", 1.0, 0.5, 0.2271], ["Si", 0.1667, 0.8333, 0.2271], ["Si", 0.0, 0.0, 0.2271], ["Si", 0.1667, 0.3333, 0.2271], ["Si", 0.3333, 0.6667, 0.2271], ["Si", 0.3333, 0.1667, 0.2271], ["Si", 0.5, 0.5, 0.2271], ["Si", 0.6667, 0.8333, 0.2271], ["Si", 0.5, 1.0, 0.2271], ["Si", 0.6667, 0.3333, 0.2271], ["Si", 0.8333, 0.6667, 0.2271], ["Si", 0.8333, 0.1667, 0.2271], ["C", 0.1667, 0.6667, 0.2413], ["C", 0.3333, 0.0, 0.2413], ["C", 0.1667, 0.1667, 0.2413], ["C", 0.3333, 0.5, 0.2413], ["C", 0.5, 0.8333, 0.2413], ["C", 0.5, 0.3333, 0.2413], ["C", 0.6667, 0.6667, 0.2413], ["C", 0.8333, 0.0, 0.2413], ["C", 0.6667, 0.1667, 0.2413], ["C", 0.8333, 0.5, 0.2413], ["C", 0.0, 0.8333, 0.2413], ["C", 0.0, 0.3333, 0.2413], ["H", 0.1667, 0.6667, 0.2655], ["H", 0.3333, 0.0, 0.2655], ["H", 0.1667, 0.1667, 0.2655], ["H", 0.3333, 0.5, 0.2655], ["H", 0.5, 0.8333, 0.2655], ["H", 0.5, 0.3333, 0.2655], ["H", 0.6667, 0.6667, 0.2655], ["H", 0.8333, 0.0, 0.2655], ["H", 0.6667, 0.1667, 0.2655], ["H", 0.8333, 0.5, 0.2655], ["H", 0.0, 0.8333, 0.2655], ["H", 0.0, 0.3333, 0.2655], ["Tm", 0.9778, 0.2679, 0.8608], ["Tm", 0.7045, 0.0331, 0.6825], ["O", 0.1096, 0.9733, 0.9065], ["O", 0.1686, 0.8299, 0.656], ["O", 0.5157, 0.9805, 0.9022], ["Tm", 0.4511, 0.2821, 0.6855], ["O", 0.8141, 0.2184, 0.8985], ["O", 0.1904, 0.856, 0.9652], ["O", 0.2428, 0.0759, 0.7972], ["Tm", 0.997, 0.8054, 0.6838], ["O", 0.1505, 0.7117, 0.9119], ["O", 0.1201, 0.7544, 0.787], ["O", 0.7999, 0.5633, 0.7856], ["Tm", 0.6314, 0.5063, 0.871], ["Tm", 0.5723, 0.0967, 0.7482], ["O", 0.8147, 0.6556, 0.6573], ["O", 0.8778, 0.0585, 0.7106], ["O", 0.4096, 0.3755, 0.7684], ["O", 0.2916, 0.6709, 0.8397], ["O", 0.4768, 0.9163, 0.7868], ["O", 0.7733, 0.8926, 0.9058], ["O", 0.2657, 0.2531, 0.711], ["O", 0.6452, 0.3192, 0.6548], ["Tm", 0.0772, 0.628, 0.7481], ["O", 0.9639, 0.4218, 0.7735], ["O", 0.1616, 0.3231, 0.9619], ["O", 0.9896, 0.5173, 0.9619], ["O", 0.0027, 0.5031, 0.6559], ["Tm", 0.1154, 0.6387, 0.868], ["Tm", 0.9123, 0.8685, 0.876], ["Tm", 0.2324, 0.1069, 0.7471], ["Tm", 0.0091, 0.7646, 0.9356], ["O", 0.5155, 0.0002, 0.9639], ["Tm", 0.3002, 0.4805, 0.9284], ["O", 0.2598, 0.5652, 0.7635], ["Tm", 0.9273, 0.247, 0.7441], ["O", 0.5969, 0.2695, 0.7775], ["O", 0.669, 0.835, 0.6569], ["Mg", 0.4951, 0.3182, 0.9389], ["O", 0.0374, 0.0902, 0.8558], ["Mg", 0.3474, 0.5274, 0.8624], ["O", 0.6241, 0.3387, 0.9037], ["Mg", 0.0697, 0.1219, 0.8063], ["O", 0.4004, 0.3809, 0.8493], ["O", 0.4937, 0.5866, 0.8985], ["Tm", 0.4419, 0.277, 0.811], ["O", 0.1766, 0.3576, 0.6535], ["Tm", 0.9246, 0.7518, 0.8104], ["O", 0.3945, 0.0928, 0.8484], ["Tm", 0.6861, 0.9654, 0.8075], ["Tm", 0.2522, 0.1523, 0.8726], ["O", 0.6424, 0.357, 0.8401], ["O", 0.4026, 0.5712, 0.709], ["O", 0.5334, 0.9247, 0.715], ["O", 0.9415, 0.6185, 0.7125], ["Tm", 0.7899, 0.3684, 0.8068], ["Tm", 0.6298, 0.4995, 0.754], ["Tm", 0.7008, 0.0175, 0.9294], ["Tm", 0.6733, 0.6917, 0.9326], ["O", 0.5212, 0.011, 0.6541], ["O", 0.7652, 0.7015, 0.8448], ["Mg", 0.2736, 0.4072, 0.7391], ["Tm", 0.6048, 0.6411, 0.6863], ["O", 0.6559, 0.3318, 0.9644], ["O", 0.3118, 0.1401, 0.6538], ["O", 0.8653, 0.1846, 0.654], ["O", 0.6356, 0.4646, 0.7074], ["O", 0.9765, 0.9587, 0.9642], ["O", 0.7459, 0.2353, 0.7157], ["Tm", 0.8195, 0.3638, 0.9343], ["O", 0.7512, 0.1508, 0.834], ["O", 0.3441, 0.1656, 0.9644], ["O", 0.4003, 0.0911, 0.7185], ["O", 0.3118, 0.2847, 0.9122], ["O", 0.8761, 0.9234, 0.7981], ["O", 0.3356, 0.6646, 0.9604], ["Tm", 0.6093, 0.171, 0.8721], ["O", 0.4949, 0.4959, 0.9604], ["Tm", 0.814, 0.4276, 0.6869], ["O", 0.8291, 0.1894, 0.9619], ["Tm", 0.0731, 0.1809, 0.6837], ["O", 0.0877, 0.8091, 0.8465], ["O", 0.7509, 0.0584, 0.7661], ["Tm", 0.1549, 0.1285, 0.9429], ["O", 0.3537, 0.7012, 0.6535], ["O", 0.8182, 0.6593, 0.964], ["O", 0.0485, 0.9247, 0.7261], ["Tm", 0.8683, 0.9315, 0.7481], ["Tm", 0.4447, 0.7336, 0.742], ["O", 0.6627, 0.7227, 0.7395], ["Tm", 0.2036, 0.5422, 0.6822], ["O", 0.4882, 0.4769, 0.6549], ["Tm", 0.1517, 0.5092, 0.8052], ["O", 0.9709, 0.4596, 0.84], ["O", 0.2496, 0.7235, 0.7153], ["O", 0.8276, 0.6605, 0.9031], ["O", 0.0882, 0.3701, 0.7131], ["O", 0.9989, 0.9866, 0.6561], ["Tm", 0.2886, 0.9024, 0.8163], ["O", 0.1133, 0.3139, 0.8205], ["Tm", 0.3478, 0.849, 0.9349], ["Tm", 0.3558, 0.912, 0.6869], ["O", 0.6594, 0.84, 0.9628], ["O", 0.1647, 0.4488, 0.887], ["O", 0.0649, 0.1591, 0.7611]]}, "definitions": "The barrier for holes is the channel's valence edge less the insulator's, and that for electrons is the insulator's conduction edge less the channel's. By our own rule, the glass's valence edge passes over one filled level for every 20 anions, which in oxides usually puts it 0.2 to 0.7 eV under the highest, and with nitrogen can put it further. Its conduction edge passes over up to as many empty levels that are spread over fewer than ten atoms.", "run_times": ["r²SCAN and HSE06 on the channel's crystal in our DFT code (8 atoms): 8 s on 16 vCPUs (Intel Xeon).", "melt, quench and vibrations of the glass with PET-MAD, 6 runs (98 atoms): 1,657 to 2,097 s each on 4 vCPUs (AMD EPYC).", "r²SCAN relaxation of the glass in our DFT code, 6 runs (98 atoms): 132 to 425 s each on 16 vCPUs (AMD EPYC, Intel Xeon).", "levels of the glass in our DFT code, once with HSE06 and twice with dielectric-dependent PBE0, 6 runs (98 atoms): 225 to 449 s each on 16 vCPUs (AMD EPYC, Intel Xeon).", "melt and quench of the insulator on the channel with PET-MAD, 10 runs (273 atoms): 746 to 1,688 s each on 16 vCPUs (AMD EPYC, Intel Xeon).", "r²SCAN relaxation of the stack in our DFT code, 10 runs (369 atoms): 211 to 372 s each on 16 vCPUs (AMD EPYC, Intel Xeon)."]}